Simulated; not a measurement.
{"step": "Cu(P(CH3)3)(acac)* → Cu(CH3C(O)CHC(CH2)O)(P(CH3)3)* + H*", "abbreviations": {"acac": "acetylacetonate, C5H7O2"}, "face": "η₂-CuAl(001)", "about": "Part of a network of reactions for the thermal atomic layer deposition of CuAl on itself. The slab was cut from the crystal at rev-vdW-DF2's lattice (a = 12.064, b = 4.085, c = 6.914 Å), and is 11.3 Å thick, with its lowest 70% of atoms held and Al and Cu outermost. That cell is monoclinic, with β = 124.9°. In rev-vdW-DF2 it had the lowest surface energy of 43 endings of 6 low-index faces that aren't polar, each in its smallest cell, at chemical potentials midway between those of the film's equilibria with its two neighbouring solids. In rev-vdW-DF2's tests of this slab with Cl, CO and an adatom, a finer k-mesh than the energies' moved an energy of adsorption by up to 0.02 eV (1.6%), a wider cell (where the site was the same) by 0.01 eV (1.1%), and more held layers by 0.05 eV (3.6%), where the percentages are of those energies' mean size. The film is taken to be this form of the crystal, though it may grow in another, or be amorphous.", "method": "Plane-wave PAW DFT in our DFT code. rev-vdW-DF2 made the structures and vibrations, from starts that learned potentials proposed, and r²SCAN+rVV10, optB88-vdW and RPBE are single points on those structures. optB88-vdW is close kin to rev-vdW-DF2, so their agreement shows little, and RPBE has no dispersion, so it binds large fragments too weakly. A star marks what is adsorbed. Each fragment is alone in its cell on a clean face, where a film that grows is crowded and rough. Energies are electronic, with no zero-point energy unless they say so. The slab is Al72Cu66, with its lowest 96 atoms held, in a cell of 1.48 nm² by 30 Å, with a dipole correction. Its k-mesh is 2×2 shifted for structures and 3×3 shifted for energies, which are extrapolated from a Gaussian smearing of 0.2 eV. Each energy had a search for lower electronic states. rev-vdW-DF2's also tested for a magnet, and the other methods have spin only where it found one. Wavenumbers are with the slab held still, so by the reduced mass the stretch of a bond to one of its atoms is too low, by up to about half where that atom is much the lighter. Reactants and products are each at their lowest found, and apart, from runs that aren't among those timed here. For a metal complex that any cycle doses, a whole silane, H2, O2, O3 and N2O, that is only among the forms in which it lands from the gas. Free molecules and solids were relaxed in rev-vdW-DF2 too, in cells and meshes of their own, and each method has one cutoff for them and the slab. Atoms count as bonded within 1.22 times the sum of their covalent radii plus 0.1 Å, and hollows of different stacking aren't told apart.", "search": "The learned potential PET-MAD began 18 scans and 40 guesses with the bonds half made, and refined the lowest, which it also tried at 24 other places. Another learned potential climbed from 32 copies of the lowest tops. DFT tried 4 of the lowest paths, and a lower one may exist. Moves between sites and conformers are taken to be faster than the step. One calculator jumped between all these structures, which is the likely cause of any warning on its trajectory's energy.", "known_errors": ["Against 15 barriers of small molecules on Ru, Rh, Ir and NiAl, derived from measurements (three are those of functionals that match molecular beams, one of them RPBE), the mean absolute error was 0.41 eV (46% of the mean size) in rev-vdW-DF2, 0.50 (55%) in r²SCAN+rVV10, 0.35 (39%) in optB88-vdW and 0.16 (18%) in RPBE. On average rev-vdW-DF2 put the 7 from the gas 0.56 eV (77%) too low, the 5 splittings on the surface 0.29 eV (31%) too low and the 3 recombinations 0.28 eV (22%) too high. In rev-vdW-DF2, 29 differences between them of over 0.2 eV (0.87 on average) were 58% off, and 86% had the right sign. So rev-vdW-DF2 missed our pass mark (0.2 eV and 25%, with differences under 50% off and 85% right in sign). RPBE met it. Trends between faces are barely tested. No measured case had a halogen, a precursor or a large ligand, or was on Mo or a silicide.", "In all 26 whole reactions that were checked against tabulated enthalpies (of metal halides, carbonyls and RuO₄), all four methods put the way from the gaseous precursor to the film too far uphill, by a mean 1.6 to 1.9 eV a molecule (47% to 57% of the mean size). Their spread doesn't show this error, and how it's shared among the steps is unknown.", "A random 162 steps were searched again on PET-MAD alone, about three times as hard and from another seed. In rev-vdW-DF2 its top was over 0.1 eV lower (about 14% of a typical barrier) in 24, and that much higher in 11. Only 10 of the lower ones were converged saddles that lead to the products, and those were at most 0.5 eV lower.", "As a test of the program alone, VASP made r²SCAN+rVV10 single points on the same structures for 1099 steps of smaller fragments without spin. Its barriers differed from our DFT code's by a mean 0.004 eV (0.6% of their mean size), and by at most 0.03."], "outcome": "The top is a saddle that was converged on DFT's forces, with a negative curvature along its mode. DFT relaxations from its two sides gave the structures before and after it. Those could stop at 0.05 eV/Å, so either may be a shelf and no true minimum.", "top_above_the_reactants_eV": {"rev-vdW-DF2": 0.63, "r²SCAN+rVV10": 0.73, "optB88-vdW": 0.57, "RPBE": 0.76, "range": "0.19 eV, 28% of their mean size (0.16 eV without RPBE)"}, "top_above_the_free_molecule_eV": {"rev-vdW-DF2": -2.64, "r²SCAN+rVV10": -2.88, "optB88-vdW": -2.91, "RPBE": -0.57, "range": "2.34 eV, 104% of their mean size (0.27 eV without RPBE)", "signs": "agree"}, "reaction_energy_eV": {"rev-vdW-DF2": -0.7, "r²SCAN+rVV10": -0.66, "optB88-vdW": -0.79, "RPBE": -0.48, "range": "0.31 eV, 47% of their mean size (0.13 eV without RPBE)", "signs": "agree"}, "rates": {"about": "By transition-state theory, at kT/h over the highest in free energy of the top and the two sides, with no tunnelling, diffusion or count of equivalent paths. Where two fragments meet, a constant is per site, and is to be multiplied by both coverages. The adsorbate's atoms vibrate harmonically on a rigid slab, with imaginary modes and those under 50 cm⁻¹ raised to that, which understates the entropy of what is loosely bound.", "°C": [200, 300, 400], "forward": {"rev-vdW-DF2_zero_point_change_to_the_top_eV": -0.14, "rev-vdW-DF2_prefactor_over_the_top_at_300_°C_per_s": "3.8e+11", "log10_rate_constant_per_s": {"rev-vdW-DF2": [6.4, 7.3, 8.0], "r²SCAN+rVV10": [5.3, 6.4, 7.2], "optB88-vdW": [7.0, 7.8, 8.4], "RPBE": [5.0, 6.2, 7.0], "range": [2.0, 1.6, 1.4], "range_without_RPBE": [1.7, 1.4, 1.2]}}, "backward": {"rev-vdW-DF2_zero_point_change_to_the_top_eV": -0.06, "rev-vdW-DF2_prefactor_over_the_top_at_300_°C_per_s": "7.4e+12", "log10_rate_constant_per_s": {"rev-vdW-DF2": [-0.7, 1.7, 3.4], "r²SCAN+rVV10": [-1.3, 1.2, 2.9], "optB88-vdW": [-1.1, 1.4, 3.1], "RPBE": [0.2, 2.5, 4.0], "range": [1.5, 1.3, 1.1], "range_without_RPBE": [0.6, 0.5, 0.5]}}, "from_the_gas": {"about": "Of an ideal gas that is trapped at every collision, and then either leaves or takes this step, on 15 sites a nm².", "collisions_per_site_and_s_at_10_Pa": [5200.0, 4700.0, 4400.0], "log10_chance_per_collision": {"rev-vdW-DF2": [0.0, 0.0, 0.0], "r²SCAN+rVV10": [0.0, 0.0, 0.0], "optB88-vdW": [0.0, 0.0, 0.0], "RPBE": [-0.3, -1.3, -2.1], "range": [0.3, 1.3, 2.1], "range_without_RPBE": [0.0, 0.0, 0.0]}}}, "in_rev-vdW-DF2": {"apart": {"Cu(P(CH3)3)(acac)*": "Cu to 2 Al and 2 Cu; O to 1 Al (×2)", "Cu(CH3C(O)CHC(CH2)O)(P(CH3)3)*": "Cu to 3 Al and 2 Cu; C to 1 Al; O to 1 Al (×2)", "H*": "H to 1 Al"}, "along_the_path": {"before": {"eV_against_the_top_on_the_structures_mesh": -0.66, "parting_C2–H5_Å": 1.11, "bonded": "Cu to 2 Al and 2 Cu; O to 1 Al (×2)"}, "top": {"eV_against_the_top_on_the_structures_mesh": 0.0, "parting_C2–H5_Å": 1.6, "bonded": "Cu to 2 Al and 2 Cu; H to 1 Al; O to 1 Al (×2)"}, "after": {"eV_against_the_top_on_the_structures_mesh": -0.48, "parting_C2–H5_Å": 3.11, "bonded": "Cu to 2 Al and 2 Cu; H to 1 Al; O to 1 Al (×2)"}}, "at_the_top": {"bonds_to_the_slab_Å": {"Cu1–Al(s)": [2.43, 2.77], "Cu1–Cu(s)": [2.5, 2.72], "H5–Al(s)": [1.74], "O7–Al(s)": [1.81], "O15–Al(s)": [1.83]}, "own_bonds_Å": {"C2–C6": 1.39, "Cu1–O7": 2.13, "C6–O7": 1.36, "C6–C8": 1.43, "C8–C10": 1.37, "C10–C11": 1.5, "Cu1–O15": 2.15, "C10–O15": 1.36, "Cu1–P20": 2.25, "C16–P20": 1.83, "P20–C21": 1.83, "P20–C25": 1.83}, "bader_charge_e": -1.74, "bader_charges_e": {"Cu1": 0.09, "C2": -0.04, "C6": 0.55, "O7": -1.35, "C8": -0.03, "C10": 0.54, "C11": 0.03, "O15": -1.34, "C16": -0.53, "P20": 1.56, "C21": -0.52, "C25": -0.54}, "work_function_eV": {"clean": 4.1, "with_it": 3.25}, "d_band_centre_of_the_bonded_atoms_when_clean_eV": -3.58, "largest_move_of_a_slab_atom_Å": 0.37, "wavenumbers_cm-1": "818i 36 47 55 70 74 92 99 126 135 143 159 171 182 190 198 206 208 214 221 244 252 267 310 324 373 394 461 488 505 568 625 641 647 711 714 771 776 800 823 824 899 920 932 934 938 942 985 1004 1013 1103 1152 1265 1266 1284 1287 1304 1350 1364 1392 1400 1404 1406 1408 1411 1420 1424 1506 1576 2912 2929 2936 2939 2948 3004 3011 3022 3026 3028 3030 3033 3040 3078 3128", "structure_Å": "Cu1 0.00 0.00 1.57; C2 -2.31 3.44 3.02; H3 -3.06 3.65 3.78; H4 -1.66 4.26 2.72; H5 -3.25 3.61 1.74; C6 -1.88 2.13 2.86; O7 -0.91 1.89 1.94; C8 -2.61 1.03 3.43; H9 -3.22 1.28 4.30; C10 -2.67 -0.26 2.99; C11 -3.45 -1.33 3.69; H12 -3.97 -0.94 4.57; H13 -2.78 -2.15 4.00; H14 -4.17 -1.78 2.99; O15 -2.02 -0.69 1.88; C16 0.75 -2.45 3.88; H17 1.19 -3.08 3.09; H18 -0.33 -2.66 3.93; H19 1.22 -2.71 4.84; P20 1.02 -0.69 3.45; C21 0.51 0.20 4.98; H22 1.09 -0.15 5.85; H23 0.67 1.27 4.84; H24 -0.56 0.03 5.15; C25 2.85 -0.54 3.50; H26 3.23 -0.84 4.49; H27 3.28 -1.19 2.73; H28 3.14 0.49 3.29; Cu(s) -0.47 0.18 -1.10; Cu(s) 1.66 0.90 -0.06; Al(s) 0.99 -1.55 -0.02; Al(s) -0.47 2.38 0.25; Al(s) -3.90 3.33 0.15; Al(s) -2.62 -0.60 0.15"}}, "notes": ["Whatever has over nine atoms other than H is in a wider cell than the rest. Each energy is taken against its own cell's clean slab."], "doubts": ["Some of these results are doubtful; see the notes after them."], "notes_on_the_results": {"doubts": ["Cu(CH3C(O)CHC(CH2)O)(P(CH3)3)* is 0.21 eV higher in rev-vdW-DF2 in the lowest pose found with no bond past the usual limit."]}, "run_times": ["a search for a fragment's poses with the learned potential PET-MAD (166 atoms): 3,077 s on 16 vCPUs (AMD EPYC).", "a search for a step's saddles with the learned potential PET-MAD (166 atoms): 3,158 s on 16 vCPUs (AMD EPYC).", "rev-vdW-DF2 search for a saddle and its ends in our DFT code, with the learned potential PET-MAD choosing the steps, 2 runs (166 atoms): 1,396 to 2,793 s each on 16 vCPUs (AMD EPYC, Intel Xeon).", "rev-vdW-DF2 relaxation of a slab in our DFT code (138 atoms): 83 s on 16 vCPUs (AMD EPYC).", "rev-vdW-DF2 single point on a slab in our DFT code, with a search for lower electronic states, 3 runs (138 to 166 atoms): 58 to 1,202 s each on 16 vCPUs (AMD EPYC, Intel Xeon).", "r²SCAN+rVV10 single point on a slab in our DFT code, with a search for lower electronic states, 2 runs (138 to 166 atoms): 311 to 728 s each on 16 vCPUs (AMD EPYC, Intel Xeon).", "optB88-vdW single point on a slab in our DFT code, with a search for lower electronic states, 2 runs (138 to 166 atoms): 109 to 238 s each on 16 vCPUs (AMD EPYC, Intel Xeon).", "RPBE single point on a slab in our DFT code, with a search for lower electronic states, 2 runs (138 to 166 atoms): 91 to 166 s each on 16 vCPUs (AMD EPYC, Intel Xeon).", "searches for saddles and their ends with a learned potential, and not DFT (166 atoms): 19 s on one shared H100.", "rev-vdW-DF2 force constants of an adsorbate by finite differences in our DFT code, 5 runs (166 atoms): 1,066 to 3,238 s each on 16 vCPUs (AMD EPYC, Intel Xeon)."]}